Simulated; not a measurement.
{"formula": "La12Zn5In", "space_group": "Immm", "property": "Bader charges", "method": {"name": "r²SCAN, with Bader's analysis of the density", "program": "our DFT code", "known_error": "In our tests on over 100 crystals, our DFT code's and VASP's mean charges of an element differed by 0.01 e in the median, and by about 0.3 e at most, in perchlorates, where our DFT code's match a calculation with all the electrons."}, "notes": ["Sites are numbered by element in the order of the structure's list, and are given only where an element's atoms differ by 0.05 e or more.", "A Bader charge is not an oxidation state: in a salt it's usually smaller, and in an alloy it also counts how the atoms share the space.", "Our own script averages the atoms' charges, and gives any maximum of the density on a bond between two like atoms of a non-metal or metalloid to those atoms.", "Electrons between the atoms, as in an electride, count as an atom's unless the density has a maximum there."], "values": {"mean_charges_e": {"La": 0.72, "Zn": -1.35, "In": -1.88}, "charges_of_unlike_sites_e": {"La1": 0.54, "La2": 0.72, "La3": 0.89, "Zn1": -1.47, "Zn2": -1.27, "Zn3": -1.36}, "mean_basin_volumes_Å3": {"La": 31.3, "Zn": 28.4, "In": 45.3}}, "structure": {"cell": {"a": 9.582, "b": 10.068, "c": 11.655}, "sites": [["La", "8l", 0, 0.2, 0.213], ["La", "8m", 0.2802, 0, 0.3191], ["La", "8n", 0.2872, 0.1876, 0], ["Zn", "2a", 0, 0, 0], ["Zn", "4g", 0, 0.3716, 0], ["Zn", "4j", 0.5, 0, 0.1241], ["In", "2c", 0.5, 0.5, 0]], "relaxed_in": "r²SCAN", "starting_structure": "a calculated one from the Alexandria database"}, "ground_state": {"method": "r²SCAN", "program": "our DFT code", "energy_above_hull_meV_per_atom": 47, "magnetic_order": "none"}, "run_times": {"this_property": ["Our DFT code, r²SCAN single point with Bader charges (18 atoms, 192 k-points): 63 s on 16 vCPUs (Intel Xeon)."]}}